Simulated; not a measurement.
{"material": "amorphous Hf₀.₉Si₀.₁O₂ on Ga₂AsP", "family": "amorphous insulators on silicon, germanium and other cubic channels", "design": {"channel": "Ga2AsP", "host": "Hf", "guest": "Si", "share": 0.1, "nitrogen": 0}, "what": "one cell of amorphous Hf₀.₉Si₀.₁O₂", "formula": "Hf30O66Si3", "method": "Quenched from the melt with the learned potential PET-MAD, which also gave the vibrations, and relaxed with its cell in r²SCAN (our DFT code). The gap with vibrations is from one snapshot, so its difference from the gap at rest is noisy. A gap is at Γ. It passes over one filled level for every 20 anions, and up to as many empty ones that are spread over fewer than ten atoms. The optical permittivity is from r²SCAN in VASP.", "check_against_measurements": {"summary": "This method failed its check, against internal photoemission from one group on 12 channels and photoemission from seven groups on silicon. Between channels, a change in the insulator's conduction edge over the channel's valence edge was 0.68 eV off (root mean square), where 0.5 was allowed and predicting no change gives 0.70. A change of insulator was 0.69 eV off for electrons, against 0.64, and 0.87 for holes, against 0.92. Without silica, both were about twice as far off as predicting no change. Against internal photoemission, the conduction edges of insulators other than silica lay 0.5 eV too low on silicon, on average, and 0.5 eV too high on germanium. Barriers for holes were 0.7 eV too high on average, and Al₂O₃'s and HfO₂'s on silicon 0.9 to 2.3 eV too high. Nine of the alloy channels weren't compared, SiGe among them. The channel's gap, which the barrier for electrons subtracts, is unchecked, as are the density, the permittivity and the bonds.", "properties": {}}, "caveats": ["By our own rule, a cell is partly crystallised if its cations' strongest Bragg peak is over half a perfect crystal's. Glassy ones have 0.15 to 0.4 of it, and some lie between.", "The hybrid's gaps of these glasses can miss those of real films by about 2 eV either way. Silica's is 9.9 eV against a measured 8.9 (Afanas'ev and Stesmans, 2000)."], "quench_ps": 13.8, "partly_crystallised": false, "density_g_cm3": 7.673, "optical_permittivity_zz": 3.608, "gap_ev": {"r2scan": 4.45, "hse06": 5.526, "dielectric_dependent_pbe0": 6.54, "dielectric_dependent_pbe0_with_vibrations": 6.087}, "cations": {"Hf": {"anions_around": 6.067, "median_bond_angstrom": 2.095}, "Si": {"anions_around": 4.0, "median_bond_angstrom": 1.628}}, "largest_force_left_ev_angstrom": 0.049, "structure_from_learned_potential": {"lattice_angstrom": [[11.205, 0.0, 0.0], [0.0, 11.205, 0.0], [0.0, 0.0, 11.205]], "sites_fractional": [["Hf", 0.7142, 0.4868, 0.6663], ["O", 0.878, 0.4241, 0.6339], ["O", 0.3253, 0.5495, 0.8954], ["O", 0.3095, 0.0105, 0.8454], ["Hf", 0.3035, 0.8866, 0.4373], ["Hf", 0.7257, 0.6295, 0.914], ["Hf", 0.3808, 0.2236, 0.4041], ["Hf", 0.3809, 0.548, 0.5777], ["O", 0.9073, 0.6209, 0.8824], ["O", 0.6729, 0.9304, 0.1331], ["O", 0.6837, 0.6591, 0.7283], ["Hf", 0.1152, 0.6549, 0.3927], ["O", 0.3885, 0.3676, 0.5392], ["O", 0.1378, 0.8442, 0.363], ["O", 0.1667, 0.4251, 0.0922], ["Hf", 0.9905, 0.9595, 0.3697], ["Hf", 0.346, 0.0237, 0.681], ["O", 0.765, 0.0924, 0.5789], ["Hf", 0.736, 0.3107, 0.9708], ["O", 0.7783, 0.6394, 0.0875], ["O", 0.8893, 0.5985, 0.3173], ["O", 0.6769, 0.827, 0.5123], ["O", 0.173, 0.5867, 0.2388], ["O", 0.474, 0.0849, 0.0614], ["O", 0.2227, 0.5264, 0.6814], ["Hf", 0.5676, 0.7673, 0.6442], ["O", 0.9265, 0.881, 0.522], ["O", 0.7361, 0.8099, 0.9362], ["Hf", 0.823, 0.7287, 0.4432], ["Hf", 0.0304, 0.9232, 0.6585], ["Hf", 0.2451, 0.6692, 0.7932], ["O", 0.7151, 0.4539, 0.8532], ["O", 0.5103, 0.6467, 0.5035], ["O", 0.2456, 0.2019, 0.9981], ["Hf", 0.4863, 0.4572, 0.8949], ["Hf", 0.9044, 0.4595, 0.4536], ["O", 0.8387, 0.2414, 0.8243], ["Hf", 0.1948, 0.352, 0.7283], ["O", 0.3589, 0.3175, 0.7944], ["O", 0.5594, 0.2835, 0.9067], ["Hf", 0.8777, 0.2413, 0.2229], ["O", 0.1684, 0.6857, 0.9676], ["O", 0.8798, 0.8351, 0.3037], ["O", 0.7512, 0.5643, 0.5036], ["O", 0.4147, 0.5954, 0.1895], ["Si", 0.9054, 0.115, 0.8567], ["Hf", 0.503, 0.2799, 0.6681], ["O", 0.7262, 0.1906, 0.1217], ["O", 0.0823, 0.4699, 0.4176], ["O", 0.5008, 0.1614, 0.5275], ["O", 0.0648, 0.2786, 0.6188], ["O", 0.2709, 0.6597, 0.4763], ["Hf", 0.4915, 0.4007, 0.1983], ["O", 0.109, 0.7884, 0.7642], ["O", 0.682, 0.7102, 0.2857], ["Hf", 0.6239, 0.0136, 0.5198], ["Hf", 0.0876, 0.2727, 0.0157], ["O", 0.8972, 0.8599, 0.7797], ["O", 0.6533, 0.4232, 0.0994], ["O", 0.651, 0.9024, 0.7363], ["O", 0.4196, 0.8242, 0.3253], ["O", 0.4566, 0.913, 0.5779], ["O", 0.1904, 0.2504, 0.4123], ["O", 0.0014, 0.1217, 0.96], ["O", 0.0623, 0.0659, 0.5068], ["O", 0.3222, 0.0529, 0.3977], ["Hf", 0.1611, 0.3933, 0.276], ["O", 0.5839, 0.4996, 0.3149], ["Hf", 0.8616, 0.2343, 0.6218], ["Hf", 0.5098, 0.676, 0.3209], ["O", 0.3356, 0.3783, 0.2974], ["Hf", 0.7407, 0.5355, 0.228], ["O", 0.9118, 0.0754, 0.2721], ["Hf", 0.2725, 0.5639, 0.0749], ["O", 0.0577, 0.2633, 0.2071], ["O", 0.5159, 0.4734, 0.7015], ["O", 0.6775, 0.3107, 0.6355], ["Hf", 0.6002, 0.0796, 0.1825], ["O", 0.7899, 0.0316, 0.8859], ["O", 0.3969, 0.6985, 0.7041], ["Hf", 0.7962, 0.814, 0.14], ["O", 0.9031, 0.2732, 0.4538], ["O", 0.8143, 0.3895, 0.2994], ["O", 0.6258, 0.0338, 0.3535], ["O", 0.0943, 0.3612, 0.8605], ["O", 0.9773, 0.6559, 0.5105], ["O", 0.8957, 0.3269, 0.0573], ["O", 0.5529, 0.6085, 0.9458], ["Hf", 0.0021, 0.7556, 0.9156], ["O", 0.504, 0.2327, 0.27], ["O", 0.2526, 0.171, 0.6224], ["Hf", 0.3971, 0.155, 0.9248], ["O", 0.4832, 0.122, 0.7512], ["O", 0.3997, 0.413, 0.0483], ["Si", 0.136, 0.188, 0.53], ["O", 0.2131, 0.9175, 0.6048], ["O", 0.9683, 0.082, 0.7269], ["Si", 0.7627, 0.9019, 0.8285], ["O", 0.9492, 0.8423, 0.0573]]}, "structure_after_r2scan": {"lattice_angstrom": [[10.948, 0.024, -0.081], [0.024, 11.472, 0.097], [-0.081, 0.097, 11.194]], "sites_fractional": [["Hf", 0.7139, 0.4881, 0.6675], ["O", 0.8798, 0.4228, 0.6368], ["O", 0.3204, 0.5413, 0.8889], ["O", 0.3106, 0.0138, 0.8486], ["Hf", 0.3049, 0.8963, 0.4359], ["Hf", 0.7237, 0.631, 0.9131], ["Hf", 0.382, 0.2225, 0.4002], ["Hf", 0.3782, 0.5408, 0.5722], ["O", 0.9085, 0.6242, 0.8793], ["O", 0.6866, 0.942, 0.1318], ["O", 0.6821, 0.6577, 0.7267], ["Hf", 0.111, 0.6554, 0.3814], ["O", 0.3902, 0.3644, 0.5343], ["O", 0.139, 0.8439, 0.3629], ["O", 0.1644, 0.4222, 0.09], ["Hf", 0.9898, 0.9593, 0.3713], ["Hf", 0.3485, 0.0252, 0.685], ["O", 0.7638, 0.0939, 0.5824], ["Hf", 0.7402, 0.3141, 0.9746], ["O", 0.7791, 0.642, 0.0863], ["O", 0.8965, 0.6101, 0.3196], ["O", 0.6751, 0.8253, 0.5111], ["O", 0.1654, 0.583, 0.2296], ["O", 0.4749, 0.0804, 0.0668], ["O", 0.2184, 0.5181, 0.6747], ["Hf", 0.563, 0.7636, 0.64], ["O", 0.9254, 0.8819, 0.5236], ["O", 0.7285, 0.8088, 0.9347], ["Hf", 0.8254, 0.7313, 0.446], ["Hf", 0.0295, 0.9265, 0.6612], ["Hf", 0.2384, 0.6584, 0.7847], ["O", 0.7152, 0.4559, 0.8557], ["O", 0.514, 0.6409, 0.5065], ["O", 0.2507, 0.2042, 0.0002], ["Hf", 0.486, 0.4538, 0.8937], ["Hf", 0.9078, 0.4634, 0.4574], ["O", 0.8332, 0.237, 0.827], ["Hf", 0.1914, 0.3481, 0.7265], ["O", 0.3596, 0.3156, 0.7928], ["O", 0.559, 0.2831, 0.9176], ["Hf", 0.8818, 0.2454, 0.2322], ["O", 0.1696, 0.6812, 0.9614], ["O", 0.8781, 0.8388, 0.3049], ["O", 0.7553, 0.567, 0.505], ["O", 0.4123, 0.5967, 0.1895], ["Si", 0.9021, 0.1126, 0.8604], ["Hf", 0.5018, 0.278, 0.6655], ["O", 0.7288, 0.198, 0.1287], ["O", 0.0854, 0.4726, 0.4171], ["O", 0.4988, 0.1573, 0.5292], ["O", 0.059, 0.2751, 0.6164], ["O", 0.2746, 0.6417, 0.4596], ["Hf", 0.4958, 0.4024, 0.2006], ["O", 0.1108, 0.7898, 0.7613], ["O", 0.6792, 0.7111, 0.2824], ["Hf", 0.6242, 0.0091, 0.5238], ["Hf", 0.0883, 0.2711, 0.0175], ["O", 0.8949, 0.8616, 0.7808], ["O", 0.6581, 0.4272, 0.1029], ["O", 0.6465, 0.9005, 0.7311], ["O", 0.422, 0.823, 0.3329], ["O", 0.4545, 0.9139, 0.5777], ["O", 0.1891, 0.2514, 0.4151], ["O", 0.9965, 0.1231, 0.9683], ["O", 0.0576, 0.0683, 0.5083], ["O", 0.321, 0.0564, 0.3879], ["Hf", 0.1586, 0.3956, 0.2741], ["O", 0.5877, 0.501, 0.3171], ["Hf", 0.8571, 0.2359, 0.6224], ["Hf", 0.5053, 0.6736, 0.3228], ["O", 0.3356, 0.3777, 0.2959], ["Hf", 0.7444, 0.5416, 0.2275], ["O", 0.9091, 0.081, 0.2822], ["Hf", 0.2704, 0.5601, 0.0705], ["O", 0.0638, 0.2589, 0.2096], ["O", 0.5154, 0.4686, 0.7003], ["O", 0.6779, 0.3143, 0.6343], ["Hf", 0.6062, 0.0818, 0.1859], ["O", 0.7855, 0.0279, 0.885], ["O", 0.3902, 0.6931, 0.6968], ["Hf", 0.7963, 0.8136, 0.1397], ["O", 0.89, 0.2782, 0.4518], ["O", 0.8383, 0.4055, 0.2914], ["O", 0.6218, 0.0308, 0.3569], ["O", 0.0909, 0.3547, 0.8581], ["O", 0.9844, 0.6594, 0.5133], ["O", 0.9008, 0.3292, 0.0606], ["O", 0.5486, 0.6043, 0.9431], ["Hf", 0.0031, 0.7567, 0.9137], ["O", 0.5092, 0.236, 0.2696], ["O", 0.2514, 0.1698, 0.6261], ["Hf", 0.4015, 0.1532, 0.9275], ["O", 0.4873, 0.1245, 0.7538], ["O", 0.4007, 0.4179, 0.0506], ["Si", 0.1336, 0.1867, 0.5307], ["O", 0.2141, 0.9234, 0.6037], ["O", 0.9703, 0.0807, 0.7339], ["Si", 0.7578, 0.9019, 0.8285], ["O", 0.9528, 0.8354, 0.0588]]}, "run_times": ["r²SCAN and HSE06 on the channel's crystal in our DFT code (8 atoms): 49 s on 16 vCPUs (AMD EPYC).", "melt, quench and vibrations of the glass with PET-MAD, 6 runs (99 atoms): 1,576 to 2,757 s each on 4 vCPUs (AMD EPYC).", "r²SCAN relaxation of the glass in our DFT code, 6 runs (99 atoms): 158 to 299 s each on 16 vCPUs (AMD EPYC, Intel Xeon).", "levels of the glass in our DFT code, once with HSE06 and twice with dielectric-dependent PBE0, 6 runs (99 atoms): 419 to 753 s each on 16 vCPUs (AMD EPYC, Intel Xeon).", "melt and quench of the insulator on the channel with PET-MAD, 10 runs (220 atoms): 624 to 1,496 s each on 16 vCPUs (AMD EPYC, Intel Xeon).", "r²SCAN relaxation of the stack in our DFT code, 10 runs (220 atoms): 265 to 751 s each on 16 vCPUs (AMD EPYC, Intel Xeon)."]}